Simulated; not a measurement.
{"formula": "BiIn2RuO8", "space_group": "Cmmm", "property": "a calculation that gave no result", "of": {"calculation": "magnetocrystalline anisotropy", "settings": {"functional": "r2SCAN", "self-consistent": false}}, "method": {"name": "magnetocrystalline anisotropy, for the crystal as relaxed in r²SCAN", "program": "dft"}, "notes": ["The remaining notes are on the crystal's structure and ground state.", "The magnetic orders were compared without spin–orbit coupling, which is strong on Ru, and can change which is lowest.", "r²SCAN can choose the wrong magnetic order, or give one to a crystal that really has none."], "caution": "The crystal's structure or ground state is in some doubt; see the notes after the results.", "structure": {"cell": {"a": 6.729, "b": 6.881, "c": 6.532}, "sites": [["Bi", "2a", 0, 0, 0], ["In", "4l", 0, 0.5, 0.2555], ["Ru", "2d", 0, 0, 0.5], ["O", "4g", 0.3076, 0, 0], ["O", "4h", 0.2799, 0, 0.5], ["O", "8n", 0, 0.1855, 0.2711]], "relaxed_in": "r²SCAN", "starting_structure": "a calculated one from the Alexandria database"}, "ground_state": {"method": "r²SCAN", "program": "dft", "energy_above_hull_meV_per_atom": 42, "magnetic_order": "antiferromagnetic"}, "notes_on_the_results": {"notes": ["The anisotropy is not settled, since second variation couldn't be solved, and self-consistent runs alone aren't made for an order of so low a symmetry. The finest k-mesh has 54 points, with a smearing of 0.05 eV.", "The remaining notes are on the crystal's structure and ground state.", "Without a U, the gap in r²SCAN of a compound with moments on an open d shell can be several times too narrow."]}, "run_times": {"this_calculation": ["r²SCAN single point with force-theorem magnetic anisotropy, stopped by an error (24 atoms, 54 k-points, spin-polarised): 43 s on 16 vCPUs (AMD EPYC).", "r²SCAN single point (24 atoms, 54 k-points, spin-polarised): 31 s on 16 vCPUs (AMD EPYC).", "pymatgen, Ewald sums of magnetic dipoles: 1 s on 4 vCPUs (AMD EPYC).", "Together these used 20 vCPU-minutes."]}}